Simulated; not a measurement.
{"formula": "Ba4PdAu", "space_group": "C2/c", "property": "orbital make-up of the electronic states", "method": {"name": "r²SCAN+rVV10, with Löwdin's projections of the states", "program": "our DFT code", "known_error": "In our tests on 61 crystals, our DFT code and VASP agreed within 0.05 eV on a centre and 1 point on a share nine times in ten, but another choice of orbitals often changes a share by 10 to 60% of itself, and typically moves a centre by 0.1 eV, or by 0.3 for an early metal's d and 0.7 for a metal's p."}, "notes": ["Our DFT code projects the states on free atoms' orbitals, made orthogonal by Löwdin's method, and our own script averages over energy, so counts and shares are approximate.", "The values leave out spin–orbit coupling."], "caution": "Some of these results are doubtful; see the notes after them.", "structure": {"cell": {"a": 9.376, "b": 18.28, "c": 7.953, "beta": 125.87}, "sites": [["Ba", "8f", 0.2402, 0.1846, 0.2453], ["Ba", "8f", 0.2427, 0.0538, 0.7424], ["Pd", "4e", 0, 0.0691, 0.25], ["Au", "4e", 0, 0.5696, 0.25]], "relaxed_in": "r²SCAN+rVV10", "starting_structure": "a calculated one from the Alexandria database"}, "values": {"filled_shells": null, "shares_at_the_fermi_level_percent": null}, "ground_state": {"method": "r²SCAN+rVV10", "program": "our DFT code", "energy_above_hull_meV_per_atom": 28, "magnetic_order": "ferromagnetic", "kind_of_order_is_decided_in_this_method": false}, "notes_on_the_results": {"notes": ["A run for this analysis departs from the ground state's: a moment differs by 0.38 μB. So one of the two isn't converged, or they are in different states. For that reason its figures, which follow, don't count as the crystal's values. Filled states per atom, of the shells that this analysis covers, with their centre, and in brackets their mean energies around the 10% and the 90% mark: Ba 5p, 6.0 electrons at −14.41 eV (−14.71 to −14.09); Pd 4d, 9.7 electrons at −2.97 eV (−3.09 to −2.86); Au 5d, 9.8 electrons at −4.93 eV (−5.00 to −4.85). Energies are from the Fermi level, and states are counted down to −12 eV, or −17 for Ba 5p. A shell may have gaps between its marks, and a little weight in a distant band can pull either one far out.", "A run for this analysis departs from the ground state's: a moment differs by 0.38 μB. So one of the two isn't converged, or they are in different states. For that reason its figures, which follow, don't count as the crystal's values. States at the Fermi level, per eV and per atom of each element: Ba 5d 0.806, Pd 4d 0.043 and Au 5d 0.019. So the states there are 67% Ba 5d, 1% Pd 4d and 31% in other orbitals. The d shell of Ba is wide enough to take in part of its neighbours' states, so its share can be too high. All the states, of both spins, per eV and atom: 0.798 at the Fermi level. Below it they average 0.750 over 0.3 eV and 0.556 over 1.5 eV, and above it 0.829 and 1.403. Within 1.5 eV of the Fermi level, and averaged over about 0.1 eV, that density is highest (2.02) at +0.95 eV. Unaveraged, it is under 0.002, as in a gap or a very light band, from about −1.63 to −1.43 eV.", "The remaining notes are on the crystal's structure and ground state.", "The magnetic order is undecided, since no order with opposed spins was tried. DFT often gives a metal weak moments that the real one lacks, so this one's may not be real."]}, "run_times": {"this_property": ["Our DFT code, r²SCAN+rVV10 single point with density of states, 4 runs (12 atoms, 10×10×10 k-mesh for the density of states, spin-polarised): from 11 min (5×5×5 k-mesh) to 22 min (8×8×8 k-mesh) on 16 vCPUs (AMD EPYC), summing to 66 min.", "Of these, the runs added for the analysis of the shells (methods run: r²SCAN+rVV10) used 8.4 vCPU-hours.", "Of these, the runs added for the analysis of the Fermi level (methods run: r²SCAN+rVV10) used 9.3 vCPU-hours.", "A calculation may also rest on runs that weren't added for it."]}}